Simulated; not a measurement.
{"formula": "CuSe", "space_group": "Cmcm", "property": "electric field gradients and quadrupole couplings", "method": {"name": "r²SCAN", "program": "dft", "known_error": "In our tests on 74 crystals, 83 quadrupole couplings of various elements lay typically 10% from the measured ones, and within 25% four times in five, though small ones can be far off."}, "notes": ["The gradients are for atoms at rest. Vzz is the tensor's principal value of largest size. A coupling is the size of eQVzz/h, for the isotope's tabulated quadrupole moment Q (Stone, IAEA, INDC(NDS)-0833, 2021). A site's number counts its element's sites in the structure's order.", "The remaining notes are on the crystal's structure and ground state.", "A real form can lie above another if it is made at high pressure or temperature. DFT can also misrank two forms, as r²SCAN puts rutile above anatase, and hcp Co above bcc."], "caution": "Some of these results are doubtful; see the notes after them.", "structure": {"cell": {"a": 3.933, "b": 6.993, "c": 17.148}, "sites": [["Cu", "4c", 0, 0.081, 0.25], ["Cu", "8f", 0, 0.1522, 0.6112], ["Se", "4c", 0, 0.7538, 0.25], ["Se", "8f", 0, 0.4857, 0.5699]], "relaxed_in": "r²SCAN", "starting_structure": "a calculated one from the Materials Project"}, "values": {"sites": {"Cu1": {"Vzz_1e21_V_per_m2": 4.3, "asymmetry": 0.09, "Vzz_axis": "along c", "isotope": "63Cu", "quadrupole_coupling_size_MHz": 22.9, "highest_NQR_line_MHz": 11.4}, "Cu2": {"Vzz_1e21_V_per_m2": 1.2, "asymmetry": 0.17, "Vzz_axis": "at 78° to its shortest bond (to Se)", "isotope": "63Cu", "quadrupole_coupling_size_MHz": 6.39, "highest_NQR_line_MHz": 3.21}, "Se1": {"Vzz_1e21_V_per_m2": -1.67, "asymmetry": 0.8}, "Se2": {"Vzz_1e21_V_per_m2": 40.6, "asymmetry": 0.08}}}, "ground_state": {"method": "r²SCAN", "program": "dft", "energy_above_hull_meV_per_atom": 19, "magnetic_order": "none"}, "notes_on_the_results": {"notes": ["At Cu2, a coarser mesh of k-points changes the gradient by 6%.", "By Löwdin's projections, Cu1's d orbitals hold 9.74 electrons, and dxy + dx²−y² − (dxz + dyz)/2 − dz² is −0.12, with z along the axis of Vzz; Cu2's d orbitals hold 9.75 electrons, and dxy + dx²−y² − (dxz + dyz)/2 − dz² is −0.01, with z along the axis of Vzz. These counts move charge from anions to cations, so they compare only between sites with like neighbours, and to about 0.03 electron. A positive imbalance makes Vzz more positive, but uneven p orbitals, which aren't counted, often outweigh it.", "At Se1 and Se2, a coarser mesh of k-points may change the gradient by up to a quarter, or by 0.04 × 10²¹ V/m² where it is small.", "The remaining notes are on the crystal's structure and ground state.", "The crystal lies 19 meV per atom above another structure of this formula, one from our own calculations in space group P-3m1."]}, "run_times": {"this_property": ["r²SCAN single point with electric field gradients, 2 runs (12 atoms): 10 s (441 k-points) and 18 s (1,024 k-points) on 16 vCPUs (AMD EPYC).", "r²SCAN single point (12 atoms, 441 k-points): 17 s on 16 vCPUs (AMD EPYC).", "Together these used 12 vCPU-minutes."]}}